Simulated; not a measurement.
{"material": "amorphous B₅₉N₃₀H₁₁ at 1.821 g/cm³", "nominal_atomic_percent": {"B": 59.0, "H": 11.0, "N": 30.0}, "how_its_cells_were_made": "Learned potentials (NEPs) cooled 6 melts of about 110 atoms (starting temperature 3400 to 3800 K) at 7.4 to 8.3 K/ps, at the stated density. Of several coolings of each, the amorphous one of lowest energy was annealed by the learned potential PET-MAD. The amorphous ones were 4 from NEP89. VASP, in r²SCAN+rVV10 without spin, then relaxed each glass's atoms at 0 K. Springs hindered gas molecules from forming while it was hot. The density is an input. So fast a quench leaves far more dangling bonds than a real film has, and the composition may really crystallise or unmix.", "cells": 4, "density": {"method": "It's an input.", "g_per_cm3": 1.82}, "pressure": {"method": "The static pressure at that density, in r²SCAN+rVV10 by our DFT code.", "known_error": "It was within 1.5 GPa of VASP's in 19 films. It depends on the quench, and isn't a prediction of a deposited film's stress.", "gpa": -0.9}, "thermal_conductivity": {"method": "Calculated by the harmonic theory of Allen and Feldman, in r²SCAN+rVV10 without spin, by our plane-wave PAW DFT code. That relaxed each cell's atoms again at its volume, to 0.003 eV/Å, and found its force constants by perturbation theory, at 500 eV and the k-point (¼, ¼, ¼). They were interpolated to 4×4×4 wavevectors, with the long-ranged forces of the Born charges. A mode's diffusivity sums its couplings to the others by the heat flux, and we gave that sum's delta function a Gaussian's standard deviation of 2.1 to 2.2 meV, which is four spacings of the lower half of the modes. The modes have Bose–Einstein statistics, and the structure is frozen at every temperature. Anharmonicity, the long free paths of sound waves, any electrons' heat and a film's interfaces are left out.", "known_error": "It failed its check, and can read far too low. For 17 films of silicon nitride, silicon and carbon at room temperature, it gave a median 0.7 of the measured value, and 0.4 to 1.0 for eight in ten. It told them apart no better than one constant does. Hydrogenated silicon came out at a third of the measured value, and a bulk diamond-like carbon at under a tenth. Three carbon films read 0.8 to 1.5 at room temperature, and 0.4 to 0.9 at 100 K.", "numerical_tests": "In tests on ten networks' cells, more k-points moved the value at 300 K by 1% or less, and the Born charges' forces by up to 3%. Twice the atoms raised silicon's by 11%. VASP's force constants, with our own sum, agreed within about 1% in one cell.", "cautions": ["Some of these results are doubtful; see the notes after them."], "at_300_k_w_per_m_k": 1.1, "its_standard_error_over_the_cells": 0.03, "by_cell_at_300_k_w_per_m_k": {"1": 1.03, "2": 1.11, "3": 1.16, "4": 1.08}, "thermal_diffusivity_at_300_k_mm2_per_s": 0.603, "by_temperature_w_per_m_k": {"100 K": 0.351, "150 K": 0.566, "200 K": 0.769, "250 K": 0.947, "300 K": 1.1, "400 K": 1.32, "500 K": 1.47, "600 K": 1.58}, "notes_on_the_results": {"cautions": ["In cell 4, some interpolated modes away from Γ are imaginary, and are left out.", "In every cell, halving or doubling the Gaussian changes the value at 100 K by 12 to 15%."]}}, "minimum_thermal_conductivity": {"method": "Cahill and Pohl's formula, for comparison, with the speeds of sound from Voigt's averages of VASP's r²SCAN+rVV10 elastic constants. For those a learned potential proposed how the ions follow a strain.", "known_error": "For 17 films, the value at 300 K was a median 0.75 of the measured one, and 0.55 to 1.5 for eight in ten. It told them apart no better than one constant does.", "longitudinal_and_transverse_speeds_km_per_s": [9.28, 5.55], "at_300_k_w_per_m_k": 1.6, "at_high_temperature_w_per_m_k": 2.5}, "thermodynamics": {"method": "Our harmonic sums over the same r²SCAN+rVV10 modes of our DFT code, at constant volume.", "known_error": "They weren't checked against measurements. They leave out anharmonicity, expansion, the glass transition and the configurational entropy.", "heat_capacity_j_per_g_k": {"100 K": 0.211, "150 K": 0.401, "200 K": 0.608, "250 K": 0.811, "300 K": 0.999, "400 K": 1.31, "500 K": 1.54, "600 K": 1.7}, "vibrational_entropy_at_300_k_j_per_k_and_mole_of_atoms": 7.45, "zero_point_energy_mev_per_atom": 151.0}, "vibrations": {"method": "Our sums over the same harmonic r²SCAN+rVV10 modes and Allen–Feldman diffusivities of our DFT code, with the cells pooled. A participation ratio is 1 where all atoms share a mode's energy equally.", "known_error": "They weren't checked against measurements. In four cells of various glasses, VASP's wavenumbers agreed within about 5 cm⁻¹ (root mean square). So small a cell describes the lowest band poorly, and overstates a localised mode's participation ratio.", "columns": ["per cent of the modes", "their mean diffusivity in mm²/s", "per cent of the conductivity at 300 K", "their mean participation ratio at Γ", "per cent of the infrared intensity at Γ, by the Born charges of every cell"], "by_wavenumber_per_cm": {"0 to 200": [6.4, 1.083, 26.0, 0.34, 0.3], "200 to 400": [13.2, 0.674, 29.1, 0.38, 1.3], "400 to 600": [16.9, 0.551, 22.6, 0.42, 3.0], "600 to 800": [20.0, 0.448, 15.0, 0.41, 5.2], "800 to 1000": [14.6, 0.343, 5.1, 0.28, 8.5], "1000 to 1200": [11.7, 0.205, 1.3, 0.23, 21.8], "1200 to 1400": [10.1, 0.255, 0.8, 0.2, 43.8], "1400 to 1600": [3.1, 0.215, 0.1, 0.14, 10.0], "1600 to 1800": [0.2, 0.012, 0.0, 0.02, 0.9], "1800 to 2000": [0.2, 0.069, 0.0, 0.02, 1.8], "2000 to 2200": [0.2, 0.0, 0.0, 0.01, 0.1], "2200 to 2400": [0.1, 0.0, 0.0, 0.01, 0.0], "2400 to 2600": [0.7, 0.002, 0.0, 0.01, 1.2], "2600 to 2800": [2.1, 0.002, 0.0, 0.01, 1.5], "2800 to 3000": [0.1, 0.0, 0.0, 0.01, 0.0], "3000 to 3200": [0.1, 0.004, 0.0, 0.01, 0.4], "3400 to 3600": [0.5, 0.0, 0.0, 0.01, 0.2]}}, "dielectric_response": {"method": "Perturbation theory in r²SCAN+rVV10 by our DFT code, on a shifted 2×2×2 mesh, with the ions' part from the harmonic modes at Γ. One soft mode can dominate that part in a cell, so these are medians over every cell.", "known_error": "These weren't checked against measurements, and defect levels in a quenched cell's gap can inflate them. In 16 cells the electronic constant was a median 7% above that of a method in VASP, and the static one 11%.", "electronic_dielectric_constant": 4.61, "static_dielectric_constant": 6.65, "mean_born_charges_e": {"B": 1.11, "H": -0.15, "N": -2.12}}, "notes_on_the_results": {"remarks": ["2 of the 6 melts ended with crystallites or stacked layers, and are left out."]}, "run_times": ["r²SCAN+rVV10 relaxation, perturbation theory with a field and Allen–Feldman sums in our DFT code, 4 runs (108 to 110 atoms): 530 to 646 s each on 16 vCPUs (AMD EPYC)."]}